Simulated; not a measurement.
{"formula": "MgSnN2", "space_group": "Pna2_1", "property": "point defect", "of": {"defect": "Sb on Sn's site"}, "method": {"name": "HSE06 supercell at one k-point, with the atoms held where r²SCAN left them after a search in PBEsol, and corrected for its size", "program": "VASP 6.6.1, with our DFT code for the band gap and the permittivities, and pydefect 0.10.1 for the correction", "known_error": "Twenty donors' levels were 0.13 eV from measured ones on average, but the eight deeper than 0.1 eV were 0.3 off and the worst 1.2."}, "notes": ["Charges from +1 to −1 were calculated, in a supercell of 64 atoms whose images lie 10.6 Å apart. There, at one mean-value k-point, away from Γ, VASP relaxed eleven defect structures with PBEsol, and then, with r²SCAN, the best at each charge that the defect held. A relaxation stops, often at its first step in the second functional, once it is predicted to gain under 4 meV more in the first or 8 meV in the second, and that gain is counted. One that runs out of steps may have up to 50 meV left. The size correction (after Kumagai and Oba) uses a static permittivity of 8.8 to 10.4 by axis.", "Only the nearest neighbours are listed, so longer bonds may be left out.", "A shallow level's depth isn't the hybrid's own, since the model takes its mass and permittivity from the study in r²SCAN.", "The remaining notes are on the crystal's structure and ground state.", "The gap in r²SCAN is typically 20 to 30% too narrow, by our tests."], "caution": "Some of these results are doubtful; see the notes after them.", "values": {"host_band_gap_eV": 2.27, "stable_charges": [1, 0], "transition_levels": [{"charges": "+1/0", "above_valence_band_eV": 2.24, "below_conduction_band_eV": 0.03, "kind": "shallow donor"}]}, "structure": {"cell": {"a": 5.913, "b": 6.878, "c": 5.477}, "sites": [["Mg", "4a", 0.0831, 0.1246, 0], ["Sn", "4a", 0.0834, 0.6257, 0.0029], ["N", "4a", 0.0788, 0.6221, 0.382], ["N", "4a", 0.0852, 0.1276, 0.3843]], "relaxed_in": "r²SCAN", "starting_structure": "a calculated one from the Materials Project"}, "ground_state": {"method": "r²SCAN", "program": "our DFT code", "energy_above_hull_meV_per_atom": 0, "magnetic_order": "none"}, "notes_on_the_results": {"notes": ["VASP then ran HSE06 on two of the defect's structures and on the perfect cell, with the atoms held. Those are the states that were stable in r²SCAN or might become so, and the hybrid hasn't tested any other charge. The valence-band top is the perfect cell's highest level, moved by r²SCAN's step from its k-point to the true top, and the gap of 2.3 eV is HSE06's by our DFT code. These values leave out spin–orbit coupling, which hardly changes the ground state's gap.", "As the Fermi level rises through the gap, the defect's charge goes from +1 to 0. (+1/0) is shallow: no deeper state of its electron was found, and a hydrogen-like model with a calculated band mass of 0.19 free-electron masses binds it by roughly 0.029 eV. No negative state was found to be stable in the gap.", "Counting from the valence-band top, the study from r²SCAN's energies, in the same gap, has (+1/0) shallow, about 0.029 eV from the conduction-band bottom by a hydrogen-like model.", "At a charge of +1, it has 4 N at 2.01 Å, where Sn had 4 N at 2.07 Å.", "In HSE06 some of the charge is in a band at a charge of 0, so that state is left out.", "At a charge of −1 the extra electrons spread widely from each of the search's usual starting structures that settled in PBEsol, whose conduction band lies too low. So four distorted starting structures were relaxed again at a k-point where that band lies 0.84 eV higher. The lowest structure that kept those electrons localised was relaxed in r²SCAN at the usual k-point, and kept them there too.", "These further numbers aren't settled. A state at a charge of 0 isn't counted, since some of the charge is in a band. If it is counted, then by HSE06's own states, at +1 and 0, (+1/0) lies 0.56 eV inside the conduction band. The energy of so spread an electron depends on the cell. At its one k-point, the perfect crystal's lowest empty level lies 0.99 eV above the conduction-band bottom, and the electron gains up to 0.15 eV by exchange with itself."]}, "run_times": {"this_property": ["Our DFT code, r²SCAN single point (16 atoms, 48 k-points): 25 s on 4 vCPUs (AMD EPYC 7R43).", "Our DFT code, HSE06 single point (16 atoms, 54 k-points): 64 s on 16 vCPUs (Intel Xeon).", "Our DFT code, r²SCAN single point with band energies (16 atoms, 108 k-points, bands at 4 k-points): 27 s on 4 vCPUs (Intel Xeon Platinum 8488C).", "Our DFT code, r²SCAN DFPT Γ-point phonons, permittivity and Born charges with their ground state (16 atoms, 72 k-points, 294-point k-mesh for the density and further k-points of its own for the field's response): 64 s on 16 vCPUs (AMD EPYC).", "pydefect, finite-size charge corrections, 12 runs: 2 s each on 4 vCPUs, summing to 24 s.", "Its runs, timed or not, include those on the perfect crystal, and the semilocal search for the defect's structures."]}}